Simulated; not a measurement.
{"formula": "Ca7MnN6", "space_group": "Pbcn", "property": "magnetic ground state among collinear orders", "method": {"name": "r²SCAN", "program": "dft", "known_error": "On insulators without a U in our tests, it told rightly whether a magnet has a net moment or is an antiferromagnet in 124 of 135, missed measured ordered moments by 0.4 μB on average, and gave an order to 9 of 22 that really have none. Its competing phases and elements may have used any of our builds. Put on one zero, their energies agreed within 0.13 meV per atom in nine of ten, but about one magnetic run in fifty ended in another state."}, "notes": ["The moments are spins alone, and a site's is that within a sphere whose radius is about 0.4 of its atom's shortest bond."], "caution": "Some of these results are doubtful; see the notes after them.", "values": {"magnetic_order": "antiferromagnetic", "kind_of_order_is_decided_in_this_method": true, "net_moment_μB_per_formula_unit": 0.0, "site_moments_μB": {"Mn": [2.12, -2.12, 2.06, -2.06]}, "list_of_orders": [{"order": "the ground state's order (spins opposed in 2/3 of the Mn–Mn pairs at 6.22 Å and none at 6.51 Å)", "energy_meV_per_magnetic_atom": -3.8}, {"order": "spins opposed in 2/3 of the Mn–Mn pairs at 6.22 Å and half at 6.51 Å", "energy_meV_per_magnetic_atom": -3.6}, {"order": "spins opposed in 2/3 of the Mn–Mn pairs at 6.22 Å and all at 6.51 Å", "energy_meV_per_magnetic_atom": -3.3}, {"order": "parallel spins", "energy_meV_per_magnetic_atom": 0}]}, "structure": {"cell": {"a": 10.754, "b": 6.229, "c": 12.915}, "sites": [["Ca", "4c", 0, 0.0548, 0.25], ["Ca", "8d", 0.0391, 0.2285, 0.522], ["Ca", "8d", 0.204, 0.389, 0.1213], ["Ca", "8d", 0.2312, 0.3527, 0.8735], ["Mn", "4c", 0, 0.5611, 0.25], ["N", "8d", 0.0548, 0.3774, 0.3522], ["N", "8d", 0.1264, 0.2566, 0.7078], ["N", "8d", 0.1675, 0.0946, 0.9972]], "relaxed_in": "r²SCAN", "starting_structure": "a calculated one from the Materials Project"}, "ground_state": {"method": "r²SCAN", "program": "dft", "energy_above_hull_meV_per_atom": 48}, "notes_on_the_results": {"notes": ["By their coarse meshes of k-points, the list's energies can be several meV off.", "Spins are opposed in 2/3 of the Mn–Mn pairs at 6.22 Å and in none at 6.50 Å. The spins form (210) layers 2.0 Å apart, two up and two down. With its spins parallel, the net moment is 3.00 μB per formula unit, which counts the spin outside the spheres too.", "This is the lowest state found from 18 collinear starts. The list's distances and energies, per Mn, are from rougher runs with fewer k-points, on the structure relaxed from parallel spins. With the two compared states relaxed and with the full k-points, this state lies 4.7 meV per Mn below parallel spins. The list leaves out further states, from +1.0 up. In the list, the state at 0 is a metal.", "Without a U, the gap in r²SCAN of a compound with moments on an open d shell can be several times too narrow."]}}